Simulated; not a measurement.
{"formula": "Sc2Pd9Pt", "space_group": "P4/mmm", "property": "optical response and colour of a metal", "method": {"name": "r²SCAN", "program": "dft", "known_error": "In our tests on 21 metals, its reflectance near 633 nm missed the measured one by 4 percentage points in the median, but by 19 to 28 in copper, TiN and AuAl₂, and in an earlier test by 38 in VN."}, "notes": ["The spectrum is that of independent particles, without local fields or spin–orbit coupling. The free electrons' damping isn't calculated, but taken as 0.1 eV. The transitions between bands are smeared by 0.1 eV, and their lifetimes, which would smooth peaks and dips, are left out.", "A reflectance is a flat surface's at normal incidence, and the colour is that of its mirror reflection in daylight. They and ε are means over polarisations. The film is free-standing and has that mean ε, and the sunlight is AM1.5G. The sphere is far smaller than the wavelength, and a value for a range is a mean over photon energy. The dip is the lowest clear local minimum from 390 to 750 nm, and its place is only rough.", "The lowest plasmon is taken as the first energy at which ε₁ rises through zero with an ε₂ under 2, or under 5 if that zero is sharp. The strongest peak of energy loss can lie far higher. Over 8 eV ε₁ often grazes zero, so the plasmon can be many eV wide, and another zero could have counted. Its energy hasn't been tested against measurement."], "values": {"unscreened_plasma_energy_of_free_electrons_eV": 3.76, "least_unscreened_plasma_energy_over_polarisations_eV": 2.5, "polarisation_of_plasmon_and_onset": "across c", "lowest_plasmon_eV": 8.69, "interband_onset_eV": null, "reflectance_percent": {"450 nm": 58, "550 nm": 54, "633 nm": 47, "650 nm": 48}, "permittivity_at_633_nm": {"ε1": 3.7, "ε2": 17}, "dip_in_reflectance": {"wavelength_nm": 630, "reflectance_percent": 47}, "interband_ε2": {"0.5 eV": 73, "0.75 eV": 58, "1 eV": 51, "1.25 eV": 34, "1.5 eV": 27, "2 eV": 17, "3 eV": 19, "5 eV": 6.7}, "colour_CIELAB": {"L*": 78, "a*": -3, "b*": -5, "C*": 6}, "sunlight_absorbed_by_an_opaque_piece_percent": 39, "daylight_through_a_10_nm_film_percent": 20, "width_of_hyperbolic_range_eV": 0.0, "absorption_of_a_small_sphere_in_water_um2_per_um3": {"400 to 700 nm": 12, "700 to 1350 nm": 5.0}, "mean_interband_ε2_from_800_to_2500_nm": 47}, "structure": {"cell": {"a": 3.936, "c": 11.968}, "sites": [["Sc", "2g", 0, 0, 0.3319], ["Pd", "1c", 0.5, 0.5, 0], ["Pd", "2e", 0, 0.5, 0.5], ["Pd", "2h", 0.5, 0.5, 0.3328], ["Pd", "4i", 0, 0.5, 0.1661], ["Pt", "1a", 0, 0, 0]], "relaxed_in": "r²SCAN", "starting_structure": "a calculated one from the Alexandria database"}, "ground_state": {"method": "r²SCAN", "program": "dft", "energy_above_hull_meV_per_atom": 42, "magnetic_order": "none"}, "notes_on_the_results": {"notes": ["The free electrons' plasma energy is 3.76 eV (4.3 across c and 2.5 along c). The plasmon is given for light polarised across c, where the crystal conducts best. That polarisation's ε₁ first rises through zero at 1.85 eV, but with an ε₂ of 14 that is too damped to count as a plasmon. The lowest zero that is sharp, or has little loss, is the plasmon at 8.69 eV.", "Up to 8 eV, the mean ε₂ of the transitions between bands has a local peak of 24 at 2.4 eV. For light polarised across c, the ε₂ of the transitions between bands is already over 1 at 0.3 eV, the lowest energy that is looked at, so no onset is given. A clear window, in which it stays under 1 just above the plasmon, is looked for only where the plasmon lies under 5 eV.", "At 633 nm, depending on the polarisation, it reflects 45% across c and 52% along c, a contrast of 7 points.", "Between 0.5 and 5 eV, a small sphere of it in water absorbs with its most prominent peak at 1.84 eV, where its cross-section for each volume is 12 μm² per μm³ and ε is −0.55 + 14i for the polarisation that absorbs most. By 5 eV that cross-section has risen further, to 79. The sphere's plasmon needs ε₁ near −3.5 and a small ε₂.", "From 0.3 eV, the lowest energy that is looked at, to 1.15 eV, ε₁ is negative for one polarisation and positive for another, and that is the widest of several such stretches. But to count as hyperbolic it has to be larger in size than ε₂ in both, and no such range is 0.05 eV wide. Within that stretch it comes nearest at 0.48 eV, where ε is −57 + 96i across c and 37 + 66i along c."]}, "run_times": {"this_property": ["r²SCAN single point with independent-particle optics (12 atoms, 324 k-points, 162-point k-mesh for the optics, 219 bands, k·p interpolation between the k-points): 4.9 min on 4 vCPUs (Intel Xeon)."]}}